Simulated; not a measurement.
{"step": "Ru(Me-amd)2(CO)2* → Ru(CH3NC(CH3)NCH2)(Me-amd)(CO)2* + H*", "covered_by": "C2H5*, 7 in the cell, or 4.3 a nm²", "abbreviations": {"Me-amd": "N,N'-dimethylacetamidinate, C4H9N2"}, "face": "RuAl(100)", "about": "Part of a network of reactions for the thermal atomic layer deposition of RuAl on itself. The slab was cut from the crystal at rev-vdW-DF2's lattice (a = 2.993 Å), and is 8.8 Å thick, with its lowest 57% of atoms held and Al outermost. In rev-vdW-DF2 it had the lowest surface energy of 8 endings of 5 low-index faces that aren't polar, each in its smallest cell, at chemical potentials midway between those of the film's equilibria with its two neighbouring solids. In rev-vdW-DF2's tests of this slab with Cl, CO and an adatom, a finer k-mesh than the energies' moved an energy of adsorption by up to 0.02 eV (0.9%), a wider cell (where the site was the same) by 0.02 eV (0.9%), and more held layers by 0.02 eV (1.2%), where the percentages are of those energies' mean size.", "method": "Plane-wave PAW DFT in our DFT code. rev-vdW-DF2 made the structures and vibrations, from starts that learned potentials proposed, and r²SCAN+rVV10, optB88-vdW and RPBE are single points on those structures. optB88-vdW is close kin to rev-vdW-DF2, so their agreement shows little. RPBE has no dispersion, so it binds large fragments too weakly, to the slab and to each other. A star marks what is adsorbed. Energies are electronic, with no zero-point energy unless they say so. PET-MAD ran with D3 dispersion. The slab is Al72Ru54, with its lowest 72 atoms held, in a cell of 1.61 nm² by 30 Å, with a dipole correction. Its k-mesh is 2×2 shifted for structures and 3×3 for energies, which are extrapolated from a Gaussian smearing of 0.2 eV. Each energy had a search for lower electronic states. rev-vdW-DF2's also tested for a magnet, and the other methods have spin only where it found one. In a bond or a structure the slab's atoms are marked (s) and the layer's (l), and z is from the slab's highest atom under the layer alone. Atoms count as bonded within 1.22 times the sum of their covalent radii plus 0.1 Å, and hollows of different stacking aren't told apart. Wavenumbers are with the slab held still, so by the reduced mass the stretch of a bond to one of its atoms is too low, by up to about half where that atom is much the lighter. The layer is held still too, so the stretch of a heavy atom's bond to one of its light atoms can be several times too low. The layer's copies are spectators, and whatever the equation names is added to them. Every structure has that same count, which stay whole on the slab but are arranged anew, and its energy is taken against the layer alone, as its own search arranged it, which needn't be the lowest way. What is added can squeeze the spectators into the rest of a small cell, which can cost more than on a wide face at this coverage. Only a metal atom that is added, bare or in a complex, may bond to spectators, and not if one of its ligands is their like. Any other bond to one counts as another species, and so as another step. Whether such a layer would form, or last at a process's temperature, isn't tested here. Each reactant and product is at its lowest found, in a cell of its own with the whole layer. But Ru(Me-amd)2(CO)2* was sought by landing the free molecule, so a lower form may lie behind a barrier. A path may pass through such a form, and the values still count from the given one.", "the_layer_alone_in_rev-vdW-DF2": {"copies_by_their_bonds": {"C to 1 Al": 7}}, "search": "The learned potential PET-MAD began 18 scans and 40 guesses with the bonds half made, tried tops in 112 further arrangements of the spectators, and refined the lowest. DFT tried 3 of its lowest paths, and a lower one may exist. Moves between sites, of the spectators too, are taken to be faster than the step.", "known_errors": ["Against 15 barriers of small molecules on Ru, Rh, Ir and NiAl, derived from measurements (three are those of functionals that match molecular beams, one of them RPBE), the mean absolute error was 0.41 eV (46% of the mean size) in rev-vdW-DF2, 0.50 (55%) in r²SCAN+rVV10, 0.35 (39%) in optB88-vdW and 0.16 (18%) in RPBE. On average rev-vdW-DF2 put the 7 from the gas 0.56 eV (77%) too low, the 5 splittings on the surface 0.29 eV (31%) too low and the 3 recombinations 0.28 eV (22%) too high. In rev-vdW-DF2, 29 differences between them of over 0.2 eV (0.87 on average) were 58% off, and 86% had the right sign. So rev-vdW-DF2 missed our pass mark (0.2 eV and 25%, with differences under 50% off and 85% right in sign). RPBE met it. Trends between faces are barely tested. No measured case had a halogen, a precursor or a large ligand, or was on Mo or a silicide.", "In all 26 whole reactions that were checked against tabulated enthalpies (of metal halides, carbonyls and RuO₄), all four methods put the way from the gaseous precursor to the film too far uphill, by a mean 1.6 to 1.9 eV a molecule (47% to 57% of the mean size). Their spread doesn't show this error, and how it's shared among the steps is unknown.", "That check is of clean faces. Among spectators only two values were checked, water's binding among O on Ru and CO's barrier to burning among O on Rh (with 0.44 of a layer, against the measured 0.5), and the mean absolute error was 0.18 eV (20% of the mean size) in rev-vdW-DF2, 0.33 (37%) in r²SCAN+rVV10, 0.18 (21%) in optB88-vdW and 0.27 (30%) in RPBE. These are too few for a pass.", "A lower arrangement may exist. A fragment that is no step's reactant has seldom had such a start.", "Of 161 random states and tops on covered faces, a search twice as long from another seed found one lower by over 0.1 eV for 29 (18%), by 1.12 eV at most, and only a higher one for 25. It found one for 1 of the 2 that had none.", "In 14 random cases with no spin in the narrower cells, VASP's r²SCAN+rVV10 gave the saddles' heights over their two ends within 0.008 eV of this program's on average (1.0% of their mean size), and 0.04 eV at worst."], "outcome": "The top is a saddle that was converged on DFT's forces, with a negative curvature along its mode. DFT relaxations from its two sides gave the structures before and after it. Those could stop at 0.05 eV/Å, so either may be a shelf and no true minimum.", "top_above_the_reactants_eV": {"covered": {"rev-vdW-DF2": 1.51, "r²SCAN+rVV10": 1.49, "optB88-vdW": 1.6, "RPBE": 3.67, "range": "2.18 eV, 105% of their mean size (0.11 eV without RPBE)"}, "clean": {"rev-vdW-DF2": 1.59, "r²SCAN+rVV10": 1.66, "optB88-vdW": 1.7, "RPBE": 1.6}}, "top_above_the_free_molecule_eV": {"covered": {"rev-vdW-DF2": 0.57, "r²SCAN+rVV10": 0.35, "optB88-vdW": 0.32, "RPBE": 4.48, "range": "4.16 eV, 291% of their mean size (0.25 eV without RPBE)", "signs": "agree"}, "clean": {"rev-vdW-DF2": -0.6, "r²SCAN+rVV10": -0.57, "optB88-vdW": -0.73, "RPBE": 1.53}}, "rise_of_the_top_from_the_clean_face_eV": {"rev-vdW-DF2": 1.17, "r²SCAN+rVV10": 0.92, "optB88-vdW": 1.05, "RPBE": 2.95, "range": "2.03 eV, 133% of their mean size (0.25 eV without RPBE)", "signs": "agree"}, "rates": {"about": "By transition-state theory, at kT/h over the highest in free energy of the top and the two sides, with no tunnelling, diffusion or count of equivalent paths. Where two fragments meet, a constant is per site, and is to be multiplied by both coverages. The adsorbate's atoms vibrate harmonically on a rigid slab, with imaginary modes and those under 50 cm⁻¹ raised to that, which understates the entropy of what is loosely bound. They leave out the layer's own vibrations and the entropy of its arrangements. The products apart have no energy here, so no rise to them is counted.", "°C": [200, 300, 400], "forward": {"rev-vdW-DF2_zero_point_change_to_the_top_eV": -0.18, "rev-vdW-DF2_prefactor_over_the_top_at_300_°C_per_s": "2.6e+09", "log10_rate_constant_per_s": {"rev-vdW-DF2": [-4.7, -2.3, -0.5], "r²SCAN+rVV10": [-4.5, -2.1, -0.4], "optB88-vdW": [-5.7, -3.1, -1.3], "RPBE": [-27.7, -21.3, -16.8], "range": [23.2, 19.2, 16.4], "range_without_RPBE": [1.2, 1.0, 0.9]}}, "from_the_gas": {"about": "Of an ideal gas that is trapped at every collision, and then either leaves or takes this step, on 15 sites a nm². It assumes a free way to where the path begins, which may be a ready hole in the layer, so the real chance may be orders of magnitude lower.", "collisions_per_site_and_s_at_10_Pa": [4500.0, 4100.0, 3700.0], "log10_chance_per_collision_if_the_way_in_is_free": {"rev-vdW-DF2": [-15.7, -14.8, -14.1], "r²SCAN+rVV10": [-13.3, -12.8, -12.4], "optB88-vdW": [-13.0, -12.6, -12.2], "RPBE": [-57.3, -49.2, -43.4], "range": [44.3, 36.6, 31.2], "range_without_RPBE": [2.7, 2.2, 1.9]}}}, "in_rev-vdW-DF2": {"apart": {"Ru(Me-amd)2(CO)2*": "O to 1 Al"}, "along_the_path": {"before": {"eV_against_the_top_on_the_structures_mesh": -1.12, "parting_C28–H31_Å": 1.1, "bonded": "Ru to 1 Al; N to 1 Al; C to 1 Al (×2); O to 1 Al (×2)"}, "top": {"eV_against_the_top_on_the_structures_mesh": 0.0, "parting_C28–H31_Å": 1.52, "bonded": "Ru to 1 Al; N to 1 Al; C to 1 Al (×3); H to 1 Al; O to 1 Al (×2)"}, "after": {"eV_against_the_top_on_the_structures_mesh": -1.08, "parting_C28–H31_Å": 2.51, "bonded": "Ru to 1 Al; N to 1 Al; C to 1 Al (×3); H to 1 Ru; O to 1 Al (×2)"}}, "at_the_top": {"bonds_to_the_slab_Å": {"Ru1–Al(s)": [2.96], "N27–Al(s)": [2.08], "C28–Al(s)": [2.32], "H31–Al(s)": [1.79], "C32–Al(s)": [2.41], "O33–Al(s)": [2.2], "C34–Al(s)": [2.07], "O35–Al(s)": [1.88]}, "own_bonds_Å": {"Ru1–N6": 2.07, "C2–N6": 1.44, "N6–C7": 1.34, "C7–C8": 1.5, "Ru1–N12": 2.33, "C7–N12": 1.32, "N12–C13": 1.44, "Ru1–N21": 2.1, "C17–N21": 1.44, "N21–C22": 1.29, "C22–C23": 1.49, "Ru1–N27": 2.33, "C22–N27": 1.41, "N27–C28": 1.47, "Ru1–C32": 1.83, "C32–O33": 1.2, "Ru1–C34": 1.98, "C34–O35": 1.31}, "bader_charge_e": -2.41, "bader_charges_e": {"Ru1": 1.05, "C2": 0.37, "N6": -1.11, "C7": 1.04, "C8": 0.01, "N12": -1.15, "C13": 0.37, "C17": 0.37, "N21": -1.15, "C22": 1.0, "C23": 0.01, "N27": -1.23, "C28": -0.07, "C32": 0.54, "O33": -1.26, "C34": -0.01, "O35": -1.31}, "work_function_eV": {"the_layer_alone": 4.21, "with_it": 3.4}, "wavenumbers_cm-1": "1350i 44 57 67 77 80 91 100 108 111 119 128 139 145 162 173 182 190 192 194 218 226 247 252 263 285 315 329 339 343 355 392 419 443 487 502 503 535 543 547 553 560 571 590 630 732 790 794 926 946 984 990 1004 1007 1054 1074 1083 1084 1086 1109 1124 1131 1140 1145 1171 1198 1252 1345 1347 1365 1380 1382 1396 1413 1418 1421 1422 1423 1433 1440 1445 1445 1447 1449 1490 1558 1647 1690 2865 2875 2884 2922 2924 2933 2946 2951 2978 2989 3006 3012 3021 3048 3055 3059 3068", "to_the_nearest_spectators_Å": ["H29–H(l) 1.93", "H3–H(l) 2.08", "H3–H(l) 2.19"], "structure_Å": "Ru1 0.00 0.00 2.55; C2 -0.54 -2.49 4.60; H3 -1.24 -2.81 3.81; H4 -1.14 -2.37 5.53; H5 0.18 -3.31 4.75; N6 0.08 -1.25 4.20; C7 0.87 -0.51 4.99; C8 1.30 -0.96 6.37; H9 0.84 -0.33 7.15; H10 2.39 -0.86 6.47; H11 1.02 -2.00 6.56; N12 1.22 0.64 4.44; C13 2.12 1.56 5.08; H14 3.18 1.33 4.88; H15 1.98 1.59 6.18; H16 1.94 2.58 4.70; C17 -2.31 0.73 4.71; H18 -3.03 1.53 4.96; H19 -1.66 0.55 5.58; H20 -2.87 -0.19 4.50; N21 -1.51 1.05 3.56; C22 -1.35 2.21 3.02; C23 -1.79 3.51 3.61; H24 -1.04 3.85 4.35; H25 -2.75 3.40 4.13; H26 -1.89 4.29 2.85; N27 -0.56 2.14 1.85; C28 0.43 3.23 1.79; H29 1.14 3.19 2.61; H30 -0.10 4.21 1.80; H31 0.97 2.62 0.50; C32 1.45 -0.94 1.93; O33 2.42 -1.64 1.86; C34 -1.41 -0.84 1.44; O35 -2.63 -0.37 1.56; Al(s) 0.93 -0.05 -0.25; Al(s) -1.20 2.06 -0.13; Al(s) 0.95 4.26 -0.23; Al(s) 3.02 -2.10 -0.22; Al(s) -1.15 -2.09 -0.19; Al(s) -3.30 -0.10 -0.18; H(l) 2.46 1.79 2.45; H(l) -1.88 -3.52 1.97; H(l) 0.14 -3.53 2.27"}}, "notes": ["Ru(Me-amd)2(CO)2* is bound differently on the clean face (Ru to 1 Al; N to 1 Al; O to 1 Al (×2); C to 1 Al), so the two faces' values are of unlike states.", "The two faces' tops are bound in unlike ways, so their difference includes a change of path.", "In RPBE the reactant lies above the free molecule at this structure, so barriers and rates from that state mean little there."], "run_times": ["a search for a fragment's layers with the learned potential PET-MAD (252 atoms): 12,454 s on 16 vCPUs (Intel Xeon).", "anneals by molecular dynamics, and relaxations with a learned potential, and not DFT (175 atoms): 81 s on one shared H100.", "relaxations with a learned potential, and not DFT (175 atoms): 2 s on one shared H100.", "rev-vdW-DF2 relaxation of a slab in our DFT code, 4 runs (175 atoms): 168 to 831 s each on 16 vCPUs (AMD EPYC, Intel Xeon).", "rev-vdW-DF2 single point on a slab in our DFT code, with a search for lower electronic states, 3 runs (175 atoms): 78 to 1,079 s each on 16 vCPUs (AMD EPYC, Intel Xeon).", "a search for a fragment's poses with the learned potential PET-MAD (161 atoms): 1,604 s on 16 vCPUs (AMD EPYC).", "a search for a step's saddles with the learned potential PET-MAD, 2 runs (161 to 210 atoms): 3,636 to 5,742 s each on 16 vCPUs (Intel Xeon).", "a search for a fragment's poses among spectators with the learned potential PET-MAD (210 atoms): 2,932 s on 16 vCPUs (Intel Xeon).", "rev-vdW-DF2 search for a saddle and its ends in our DFT code, with the learned potential PET-MAD choosing the steps (210 atoms): 2,923 s on 16 vCPUs (AMD EPYC).", "r²SCAN+rVV10 single point on a slab in our DFT code, with a search for lower electronic states (175 atoms): 404 s on 16 vCPUs (Intel Xeon).", "optB88-vdW single point on a slab in our DFT code, with a search for lower electronic states (175 atoms): 159 s on 16 vCPUs (AMD EPYC).", "RPBE single point on a slab in our DFT code, with a search for lower electronic states (175 atoms): 93 s on 16 vCPUs (AMD EPYC).", "rev-vdW-DF2 single point on a slab in our DFT code, with a search for lower electronic states (210 atoms): 258 s on 32 vCPUs (AMD EPYC).", "r²SCAN+rVV10 single point on a slab in our DFT code, with a search for lower electronic states (210 atoms): 233 s on 32 vCPUs (AMD EPYC).", "optB88-vdW single point on a slab in our DFT code, with a search for lower electronic states (210 atoms): 76 s on 32 vCPUs (AMD EPYC).", "RPBE single point on a slab in our DFT code, with a search for lower electronic states (210 atoms): 54 s on 32 vCPUs (AMD EPYC).", "rev-vdW-DF2 force constants of an adsorbate by finite differences in our DFT code, 6 runs (210 atoms): 1,272 to 2,170 s each on 16 vCPUs (AMD EPYC, Intel Xeon)."]}